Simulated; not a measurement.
{"formula": "CoInZrS3", "space_group": "Cmcm", "property": "electric field gradients and quadrupole couplings", "method": {"name": "r²SCAN", "program": "dft", "known_error": "In our tests on 74 crystals, none a known magnet or with a U, 83 quadrupole couplings lay typically 10% from the measured ones, but small ones can be far off, and in four salts with nearly degenerate d orbitals Fe's Mössbauer splittings were mostly 1.6 to 3 times too large."}, "notes": ["The gradients are for atoms at rest. Vzz is the tensor's principal value of largest size. A coupling is the size of eQVzz/h, for the isotope's tabulated quadrupole moment Q (Stone, IAEA, INDC(NDS)-0833, 2021). A site's number counts its element's sites in the structure's order.", "Spin–orbit coupling is left out, which can move the gradients at and beside In. In our tests it moved some heavy elements' by next to nothing, and Bi's in Bi₂Se₃ by over half.", "The gradients are those of the magnetic state, whose order, uneven filling of the orbitals or slight distortion can give a site a gradient or an asymmetry that the structure's symmetry forbids. Where it makes a site's atoms differ, the largest is given. An NQR line leaves out the hyperfine field of that order, which would split it.", "The remaining notes are on the crystal's structure and ground state.", "r²SCAN's large moments can open a gap in a chalcogenide or pnictide of Fe, Co or Ni that is really a metal, as FeSe is, though a real gap may also be over twice as wide.", "r²SCAN can choose the wrong magnetic order, or give one to a crystal that really has none.", "r²SCAN puts the magnetic metals Cr, Fe and Co too low in energy beside many of their compounds, so this crystal's energy above the hull may be too high."], "values": {"sites": {"Co": {"Vzz_1e21_V_per_m2": 3.14, "asymmetry": 0.18, "isotope": "59Co", "quadrupole_coupling_size_MHz": 31.9, "highest_NQR_line_MHz": 6.81}, "In": {"Vzz_1e21_V_per_m2": -1.86, "asymmetry": 0.33, "Vzz_axis": "along b", "isotope": "115In", "quadrupole_coupling_size_MHz": 34.6, "highest_NQR_line_MHz": 5.72}, "Zr": {"Vzz_1e21_V_per_m2": 1.74, "asymmetry": 0.35, "isotope": "91Zr", "quadrupole_coupling_size_MHz": 7.42, "highest_NQR_line_MHz": 2.18}, "S1": {"Vzz_1e21_V_per_m2": -3.58, "asymmetry": 0.27, "isotope": "33S", "quadrupole_coupling_size_MHz": 6.02, "highest_NQR_line_MHz": 3.05}, "S2": {"Vzz_1e21_V_per_m2": 3.09, "asymmetry": 0.54, "isotope": "33S", "quadrupole_coupling_size_MHz": 5.19, "highest_NQR_line_MHz": 2.72}}}, "structure": {"cell": {"a": 3.66, "b": 14.034, "c": 9.805}, "sites": [["Co", "4c", 0, 0.4535, 0.25], ["In", "4c", 0, 0.7319, 0.25], ["Zr", "4a", 0, 0, 0], ["S", "4c", 0, 0.0576, 0.25], ["S", "8f", 0, 0.3741, 0.0498]], "relaxed_in": "r²SCAN", "starting_structure": "a calculated one from the Open Quantum Materials Database"}, "ground_state": {"method": "r²SCAN", "program": "dft", "energy_above_hull_meV_per_atom": 50, "magnetic_order": "antiferromagnetic"}, "notes_on_the_results": {"notes": ["By Löwdin's projections, In's p orbital along the axis of Vzz holds 0.34 electrons, and the two across it 0.31 each on average. These counts move charge from anions to cations, so they compare only between sites with like neighbours, and to about 0.03 electron. In our tests an imbalance of under 0.2 electron followed the gradient poorly."]}, "run_times": {"this_property": ["r²SCAN single point with electric field gradients (24 atoms, 90 k-points, spin-polarised): 46 s on 16 vCPUs (AMD EPYC).", "r²SCAN single point (24 atoms, 90 k-points, spin-polarised): 43 s on 16 vCPUs (AMD EPYC).", "Together these used 24 vCPU-minutes."]}}